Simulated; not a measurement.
{"molecule": "NiCl2", "what": "The cross section and rate for the ionisation of nickel dichloride by electrons, with its polarisability, in the gas", "formula": "Cl2Ni", "about": "Each species is calculated as one molecule in vacuum, in its lowest form found. Molecules are chosen to fill series, and some have never been made.", "series": ["The ions of MCl2, in the gas", "The ions of NiClX, in the gas", "The ions of NiX2, in the gas", "The ions of NiH₂₋ₙClₙ, in the gas", "The ions of NiF₂₋ₙClₙ, in the gas", "The ions of NiCl₂₋ₙBrₙ, in the gas", "The ions of NiCl₂₋ₙ(NH2)ₙ, in the gas", "The ions of NiCl₂₋ₙ(OH)ₙ, in the gas"], "method": {"structure": "The lowest form found of the neutral, a triplet, from starts that the learned potential OrbMol-v2 proposed. It was relaxed in ωB97X-D3(BJ), in PySCF.", "cross_section": "The binary-encounter-Bethe (BEB) model of Kim and Rudd (Phys. Rev. A 50, 3954), a formula with no fitted constant, on the binding and kinetic energies of Hartree–Fock orbitals from PySCF 2.15.1. Those are in def2-TZVP. The level with the largest share (48%) of the orbital that ωB97X-D3(BJ)'s ion lacks is moved to ωB97M-V's vertical ionisation energy, as is any that lies above that, and the others keep Hartree–Fock's energies, which are often too deep. The rates depend strongly on those levels, so they're rougher than the peak. It's the total over all the ions that a collision gives, but leaves out excitation followed by autoionisation. Orbitals of like energies are listed together. Atoms beyond Ne have that basis uncontracted, and SBKJC core potentials, after Huo and Kim (Chem. Phys. Lett. 319, 576). Ionisation from those cores is left out.", "on_G₀W₀'s_levels": "The same sum, on ωB97X-D3(BJ)'s orbitals in that basis, with their binding energies from PySCF's G₀W₀ (density-fitted, by analytic continuation), and with no level moved. Each estimates a band of the photoelectron spectrum, without spin–orbit coupling, though beyond about 20 eV a real band often breaks up into satellites. Levels that DFT puts deeper than 40 eV only keep DFT's energies, and are marked so. A level's make-up is Löwdin's, in the free atoms' orbitals. Each spin has levels of its own, which only roughly stand for the ion's multiplets.", "dipole_and_polarisability": "ωB97M-V without its VV10 term, in PySCF, with all electrons in x2c-TZVPPall and diffuse functions. The polarisability is the electronic part alone, from the dipole in small static fields."}, "checks_against_measurements": ["On 1 measured peak cross section of a transition metal's compound, BEB on Hartree–Fock's levels is off by 0.30 Å² (2.0%), but that is too few to judge. BEB on G₀W₀'s levels is off by 9.7%.", "The rates, and the cross sections away from the peak, aren't checked.", "On 23 measured first photoelectron bands of transition metals' compounds (mostly closed shells), G₀W₀ is off by a mean of 0.25 eV (2.6%) and at most 0.7 eV, which passes the limit of 5% that was set beforehand. Their deeper levels aren't checked.", "On 16 measured polarisabilities (of hydrides, halides, three metallocenes and OsO4), ωB97M-V is off by a mean of 0.31 Å³ (3.6%), which passes the limit of 6% that was set beforehand, as do its trends. It had no case like this one, so this counts as unchecked."], "vertical_ionisation_energy_eV": {"ωB97M-V": 11.49, "PBE0-D3(BJ)": 11.06, "r²SCAN-D4": 10.76, "B2GP-PLYP-D3(BJ)": 11.4, "CCSD(T)": 11.46}, "Hartree–Fock_orbitals_[binding_eV,kinetic_eV,electrons]": [[12.5, 30.4, 3], [12.7, 27.6, 1], [12.8, 22.0, 4], [13.6, 25.8, 2], [13.8, 51.5, 1], [14.1, 41.0, 1], [19.3, 237.0, 2], [19.6, 199.1, 1, "moved to the ionisation energy"], [21.5, 237.6, 3], [23.1, 248.3, 2], [29.1, 15.4, 2], [29.5, 19.9, 1], [29.7, 23.0, 1], [88.5, 125.8, 3], [95.7, 127.7, 3], [135.1, 66.3, 1], [141.2, 66.9, 1]], "BEB_cross_section_Å²": {"12 eV": 0.00588, "15 eV": 0.977, "20 eV": 3.12, "30 eV": 5.9, "50 eV": 8.25, "70 eV": 8.78, "100 eV": 8.62, "200 eV": 7.05, "500 eV": 4.35, "1000 eV": 2.72}, "its_peak": {"eV": 76, "Å²": 8.8}, "BEB_rate_coefficient_for_Maxwellian_electrons_m³_per_s": {"kT = 2 eV": {"value": 1.2e-16, "with_the_methods'_highest_and_lowest_ionisation_energies": [1.2e-16, 1.2e-16]}, "kT = 3 eV": {"value": 1.3e-15, "with_the_methods'_highest_and_lowest_ionisation_energies": [1.3e-15, 1.3e-15]}, "kT = 5 eV": {"value": 1e-14, "with_the_methods'_highest_and_lowest_ionisation_energies": [1e-14, 1e-14]}, "kT = 10 eV": {"value": 5.8e-14, "with_the_methods'_highest_and_lowest_ionisation_energies": [5.8e-14, 5.9e-14]}}, "on_G₀W₀'s_levels": {"G₀W₀_levels_[binding_eV,kinetic_eV,electrons,make-up]": [[11.8, 46.5, 2, "94% Cl 3p"], [12.1, 22.3, 2, "98% Cl 3p"], [12.1, 62.1, 2, "78% Cl 3p, 21% Ni 3d"], [12.1, 106.6, 1, "43% Cl 3p, 34% Ni 3d"], [12.5, 22.6, 2, "99% Cl 3p"], [12.8, 85.8, 1, "53% Cl 3p, 24% Ni 3d"], [13.1, 26.3, 2, "98% Cl 3p"], [13.5, 220.5, 2, "92% Ni 3d"], [14.8, 245.8, 2, "99% Ni 3d"], [15.3, 139.8, 1, "57% Ni 3d, 36% Cl 3p"], [16.1, 169.2, 1, "69% Ni 3d, 26% Cl 3p"], [16.1, 231.5, 2, "94% Ni 3d"], [25.0, 15.7, 2, "99% Cl 3s"], [25.2, 18.3, 2, "86% Cl 3s"], [76.6, 125.5, 3, "100% Ni 3p", "DFT's"], [79.5, 126.7, 3, "100% Ni 3p", "DFT's"], [117.7, 66.0, 1, "99% Ni 3s", "DFT's"], [120.4, 66.5, 1, "99% Ni 3s", "DFT's"]], "BEB_cross_section_Å²": {"12 eV": 0.011, "15 eV": 1.19, "20 eV": 3.38, "30 eV": 6.3, "50 eV": 8.82, "70 eV": 9.44, "100 eV": 9.37, "200 eV": 7.85, "500 eV": 4.94, "1000 eV": 3.11}, "its_peak": {"eV": 80, "Å²": 9.49}, "BEB_rate_coefficient_for_Maxwellian_electrons_m³_per_s": {"kT = 2 eV": 1.5e-16, "kT = 3 eV": 1.5e-15, "kT = 5 eV": 1.1e-14, "kT = 10 eV": 6.3e-14}, "agreement": "Its first level, at 11.84 eV, is 3% above ωB97M-V's vertical ionisation energy. Its peak is 8% above that on Hartree–Fock's levels, and its rate at kT = 3 eV is 16% above theirs."}, "in_ωB97M-V": {"dipole_moment_D": 0.0, "mean_polarisability_Å³": 8.27}, "atoms_in_ωB97X-D3(BJ)_Å": "Ni 0.000 0.000 0.000; Cl -1.723 0.457 1.043; Cl 1.723 -0.457 -1.043", "run_times": ["ωB97X-D3(BJ) relaxations of a neutral species, with its vibrations, and its single points in four functionals and with spin–orbit coupling, and its ions at that structure, its Hartree–Fock orbitals and its dipole in small fields, in PySCF (3 atoms): 566 s on 4 vCPUs (AMD EPYC).", "ωB97X-D3(BJ) single points of a neutral and its cation, with the neutral's Hartree–Fock orbitals and G0W0 levels, in PySCF (3 atoms): 51 s on 4 vCPUs (Intel Xeon)."]}